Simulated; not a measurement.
{"formula": "Zr5NbZn4", "space_group": "P4/mmm", "property": "plasma frequency and Fermi velocity", "method": {"name": "r²SCAN", "program": "The DFT code and BoltzTraP2 26.3.1", "known_error": "In our tests on 28 metals, its plasma frequencies missed the measured ones by 13% in the median and were mostly too high, most of all in the magnets Fe and FeSn, at 1.7 and 2.6 times the measured."}, "notes": ["BoltzTraP2 interpolated the bands from 275 irreducible k-points. The sums over the Fermi surface are at 300 K, without spin–orbit coupling. The plasma frequency is Drude's, unscreened. All electrons are taken to have one mean free path λ, which isn't calculated. Correlations that make electrons heavier are left out."], "values": {"plasma_frequency_eV": 3.34, "rms_fermi_velocity_1e5_m_per_s": 3.45, "resistivity_times_mean_free_path_1e-16_ohm_m2": 16.1, "lowest_plasma_frequency_eV": 2.03, "highest_plasma_frequency_eV": 3.83, "resistivity_times_mean_free_path_along_best_axis_1e-16_ohm_m2": 12.6, "resistivity_times_mean_free_path_along_worst_axis_1e-16_ohm_m2": 36.2}, "structure": {"cell": {"a": 3.37, "c": 16.598}, "sites": [["Zr", "1a", 0, 0, 0], ["Zr", "2g", 0, 0, 0.1976], ["Zr", "2g", 0, 0, 0.3968], ["Nb", "1d", 0.5, 0.5, 0.5], ["Zn", "2h", 0.5, 0.5, 0.0984], ["Zn", "2h", 0.5, 0.5, 0.2967]], "relaxed_in": "r²SCAN", "starting_structure": "a calculated one from the Alexandria database"}, "ground_state": {"method": "r²SCAN", "program": "dft", "energy_above_hull_meV_per_atom": 29, "magnetic_order": "none"}, "notes_on_the_results": {"notes": ["The plasma frequency is 3.83 eV in the ab plane and 2.03 along c, with a root mean square of 3.34. On their own k-mesh, these sums have 0.68 states per eV and atom at the Fermi level.", "The resistivity times λ is 12.6 × 10⁻¹⁶ Ω m² in the ab plane and 36.2 along c, with a harmonic mean of 16.1."]}, "run_times": {"this_property": ["r²SCAN single point with band energies (10 atoms, 256 k-points, bands at 56 k-points): 18 s on 4 vCPUs (AMD EPYC).", "r²SCAN single point with band energies, 4 runs (10 atoms, 256 k-points): from 9 s (bands at 128 k-points) to 18 s (bands at 320 k-points) on 16 vCPUs (AMD EPYC), summing to 54 s.", "BoltzTraP2, band interpolation and Boltzmann transport, 3 runs (10 atoms): from 3 s (8 bands, 56 irreducible k-points) to 4 s (9 bands, 275 irreducible k-points) on 4 vCPUs (Intel Xeon), summing to 10 s.", "Together these used 16 vCPU-minutes."]}}